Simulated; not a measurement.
{"formula": "Ta2Al", "space_group": "P4_2/mnm", "property": "formation and cohesive energy", "units": {"formation energy": "eV per atom", "cohesive energy": "eV per atom"}, "notes": ["These energies are for 0 K, without zero-point motion, and without spin–orbit coupling unless their method names it.", "The starting structure is a calculated one from the Materials Project, with 30 atoms in the primitive cell.", "A method without structure_from relaxed the crystal itself. Its time sums all of its runs on this crystal, with any search of magnetic orders. A method with structure_from starts from that ground state, whose runs its time leaves out, and so does one with relaxed_again_from, which then relaxes the crystal by its own method. Runs on elements and free atoms, which many crystals share, are mostly left out too. Machines differ, so like runs' times can differ severalfold. K-points are counted before symmetry."], "calculated": {"learned potentials": [{"method": "MACE-MPA-0 (a learned potential that was trained on PBE), at its own relaxed structure and not DFT's", "program": "UPET 0.3.1; MACE 0.3.16; ASE 3.30", "values": {"formation energy": -0.247}, "vCPU_hours": 0.53, "longest_run": "The learned potentials MACE-MPA-0, PET-MAD, PET-OMat and PET-OMATPES, relaxation in each (30 atoms): 54 s on 4 vCPUs (AMD EPYC)", "time_is_shared_with": ["PET-MAD", "PET-OMATPES", "PET-OMat"]}, {"method": "PET-MAD (a learned potential that was trained on r²SCAN), at its own relaxed structure and not DFT's", "program": "UPET 0.3.1; MACE 0.3.16; ASE 3.30", "values": {"formation energy": -0.299}, "vCPU_hours": 0.53, "longest_run": "The learned potentials MACE-MPA-0, PET-MAD, PET-OMat and PET-OMATPES, relaxation in each (30 atoms): 54 s on 4 vCPUs (AMD EPYC)", "time_is_shared_with": ["PET-OMATPES", "PET-OMat", "MACE-MPA-0"]}, {"method": "PET-OMat (a learned potential that was trained on PBE), at its own relaxed structure and not DFT's", "program": "UPET 0.3.1; MACE 0.3.16; ASE 3.30", "values": {"formation energy": -0.24}, "vCPU_hours": 0.53, "longest_run": "The learned potentials MACE-MPA-0, PET-MAD, PET-OMat and PET-OMATPES, relaxation in each (30 atoms): 54 s on 4 vCPUs (AMD EPYC)", "time_is_shared_with": ["PET-MAD", "PET-OMATPES", "MACE-MPA-0"]}, {"method": "PET-OMATPES (a learned potential that was trained on r²SCAN), at its own relaxed structure and not DFT's", "program": "UPET 0.3.1; MACE 0.3.16; ASE 3.30", "values": {"formation energy": -0.288}, "vCPU_hours": 0.53, "longest_run": "The learned potentials MACE-MPA-0, PET-MAD, PET-OMat and PET-OMATPES, relaxation in each (30 atoms): 54 s on 4 vCPUs (AMD EPYC)", "time_is_shared_with": ["PET-MAD", "PET-OMat", "MACE-MPA-0"]}], "the local density approximation": [{"method": "LDA", "program": "our DFT code", "notes": ["Its PAW files were made for PBE, and in tests two programs' LDA formation energies typically differed by 0.01 eV per atom, and by 0.02 in oxides."], "values": {"formation energy": -0.243}, "vCPU_hours": 0.41, "longest_run": "Our DFT code, LDA single point (30 atoms, 72 k-points, spin-polarised, light settings): 48 s on 4 vCPUs (Intel Xeon)"}], "GGAs": [{"method": "AM05", "program": "VASP 6.6.1", "values": {"formation energy": -0.25}}, {"method": "BLYP", "program": "our DFT code", "values": {"formation energy": -0.23}, "vCPU_hours": 0.52, "longest_run": "Our DFT code, BLYP single point (30 atoms, 24 k-points, spin-polarised): 45 s on 4 vCPUs (Intel Xeon)"}, {"method": "PBE", "program": "VASP 6.6.1", "values": {"formation energy": -0.251}}, {"method": "PBE", "program": "our DFT code", "values": {"formation energy": -0.249}, "vCPU_hours": 0.52, "longest_run": "Our DFT code, PBE single point (30 atoms, 72 k-points, spin-polarised, light settings): 50 s on 4 vCPUs (Intel Xeon)"}, {"method": "PBEsol", "program": "our DFT code", "values": {"formation energy": -0.245}, "vCPU_hours": 0.47, "longest_run": "Our DFT code, PBEsol single point (30 atoms, 72 k-points, spin-polarised, light settings): 50 s on 4 vCPUs (Intel Xeon)"}, {"method": "PBEsol", "program": "VASP 6.6.1", "values": {"formation energy": -0.246}}, {"method": "revPBE", "program": "our DFT code", "values": {"formation energy": -0.25}, "vCPU_hours": 0.59, "longest_run": "Our DFT code, revPBE single point (30 atoms, 180 k-points): 60 s on 16 vCPUs (Intel Xeon)"}, {"method": "RPBE", "program": "our DFT code", "values": {"formation energy": -0.25}, "vCPU_hours": 0.63, "longest_run": "Our DFT code, RPBE single point (30 atoms, 24 k-points, spin-polarised): 46 s on 4 vCPUs (Intel Xeon)"}], "GGAs with dispersion forces": [{"method": "BEEF-vdW", "program": "VASP 6.6.1", "values": {"formation energy": -0.253}}, {"method": "optB86b-vdW", "program": "VASP 6.6.1", "values": {"formation energy": -0.238}}, {"method": "optB88-vdW", "program": "VASP 6.6.1", "values": {"formation energy": -0.234}}, {"method": "PBE+D3", "program": "our DFT code", "values": {"formation energy": -0.259}, "vCPU_hours": 0.83, "longest_run": "Our DFT code, PBE+D3 single point with band energies (30 atoms, 90 k-points, bands at 72 k-points): 1.9 min on 16 vCPUs (Intel Xeon)"}, {"method": "rev-vdW-DF2", "program": "VASP 6.6.1", "values": {"formation energy": -0.237}}, {"method": "revPBE+D3", "program": "our DFT code", "values": {"formation energy": -0.27}, "vCPU_hours": 0.46, "longest_run": "Our DFT code, revPBE+D3 single point (30 atoms, 72 k-points, spin-polarised, light settings): 48 s on 4 vCPUs (Intel Xeon)"}, {"method": "rVV10", "program": "VASP 6.6.1", "values": {"formation energy": -0.244}}, {"method": "vdW-DF-cx", "program": "VASP 6.6.1", "values": {"formation energy": -0.235}}, {"method": "vdW-DF2", "program": "VASP 6.6.1", "values": {"formation energy": -0.238}}, {"method": "vdW-DF3-opt2", "program": "VASP 6.6.1", "values": {"formation energy": -0.238}}, {"method": "BEEF-vdW, with its ensemble's spread", "program": "VASP 6.6.1", "relaxed_again_from": "r²SCAN", "uncertainty_of_the_calculation": {"formation energy": 0.04}, "values": {"formation energy": -0.253}}], "meta-GGAs": [{"method": "MS2", "program": "VASP 6.6.1", "values": {"formation energy": -0.245}}, {"method": "OFR2", "program": "VASP 6.6.1", "notes": ["In our tests this functional took one or more elements, which it isn't run on, to energies that seem too low by over 0.1 eV per atom. A compound could do the same."], "values": {"formation energy": -0.271}}, {"method": "revTPSS", "program": "VASP 6.6.1", "notes": ["In our tests this functional took one or more elements, which it isn't run on, to energies that seem too low by over 0.1 eV per atom. A compound could do the same."], "values": {"formation energy": -0.248}}, {"method": "r²SCAN", "program": "our DFT code", "values": {"formation energy": -0.302, "cohesive energy": 6.8}, "vCPU_hours": 1.8, "longest_run": "Our DFT code, r²SCAN single point (60 atoms, 36 k-points, spin-polarised, light settings): 3.3 min on 16 vCPUs (Intel Xeon)"}, {"method": "r²SCAN", "program": "VASP 6.6.1", "values": {"formation energy": -0.301, "cohesive energy": 6.77}}, {"method": "r²SCAN", "program": "ABINIT 10.8.3", "values": {"formation energy": -0.302}}, {"method": "r²SCAN+D3", "program": "our DFT code", "values": {"formation energy": -0.304}, "vCPU_hours": 1.9, "longest_run": "Our DFT code, r²SCAN+D3 single point (60 atoms, 36 k-points, spin-polarised, light settings): 2.6 min on 16 vCPUs (Intel Xeon)"}, {"method": "r²SCAN+D4", "program": "our DFT code", "values": {"formation energy": -0.3}, "vCPU_hours": 1.6, "longest_run": "Our DFT code, r²SCAN+D4 single point (60 atoms, 36 k-points, spin-polarised, light settings): 78 s on 16 vCPUs (Intel Xeon)"}, {"method": "r²SCAN+rVV10", "program": "our DFT code", "values": {"formation energy": -0.293, "cohesive energy": 7.1}, "vCPU_hours": 2.0, "longest_run": "Our DFT code, r²SCAN+rVV10 single point (30 atoms, 72 k-points, spin-polarised, light settings): 78 s on 16 vCPUs (AMD EPYC)"}, {"method": "r²SCAN-L", "program": "VASP 6.6.1", "notes": ["In our tests this functional took one or more elements, which it isn't run on, to energies that seem too low by over 0.1 eV per atom. A compound could do the same."], "values": {"formation energy": -0.285}}, {"method": "SCAN", "program": "VASP 6.6.1", "values": {"formation energy": -0.274}}, {"method": "r²SCAN+rVV10, corrected for spin–orbit coupling", "program": "our DFT code", "structure_from": "r²SCAN+rVV10", "spin_orbit_shift_from": {"formation energy": "r²SCAN+rVV10+SOC in our DFT code", "cohesive energy": "r²SCAN+rVV10+SOC in our DFT code"}, "values": {"formation energy": -0.299, "cohesive energy": 6.81}, "vCPU_hours": 0.28, "longest_run": "Our DFT code, r²SCAN+rVV10+SOC single point with density of states (30 atoms, 54 k-points, 432-point k-mesh for the density of states): 63 s on 16 vCPUs (AMD EPYC)"}, {"method": "r²SCAN, corrected for spin–orbit coupling", "program": "our DFT code", "structure_from": "r²SCAN", "spin_orbit_shift_from": {"formation energy": "r²SCAN+SOC in our DFT code", "cohesive energy": "r²SCAN+SOC in our DFT code"}, "values": {"formation energy": -0.307, "cohesive energy": 6.51}, "vCPU_hours": 0.19, "longest_run": "Our DFT code, r²SCAN+SOC single point with density of states (30 atoms, 32 k-points, 256-point k-mesh for the density of states): 43 s on 16 vCPUs (AMD EPYC)"}], "hybrid functionals": [{"method": "B3LYP", "program": "our DFT code", "values": {"formation energy": -0.321}, "vCPU_hours": 21, "longest_run": "Our DFT code, B3LYP single point (30 atoms, 45 k-points, spin-polarised): 13 min on 32 vCPUs (AMD EPYC)"}, {"method": "HSE06", "program": "our DFT code", "values": {"formation energy": -0.325}, "vCPU_hours": 13, "longest_run": "Our DFT code, HSE06 relaxation (30 atoms, 45 k-points, 4 steps): 6.9 min on 32 vCPUs (AMD EPYC)"}, {"method": "HSE06", "program": "VASP 6.6.1", "values": {"formation energy": -0.326}}, {"method": "HSE06+D3", "program": "our DFT code", "values": {"formation energy": -0.328}, "vCPU_hours": 14, "longest_run": "Our DFT code, HSE06+D3 relaxation (30 atoms, 45 k-points, 6 steps): 9.3 min on 32 vCPUs (Intel Xeon)"}, {"method": "HSEsol", "program": "our DFT code", "values": {"formation energy": -0.321}, "vCPU_hours": 13, "longest_run": "Our DFT code, HSEsol relaxation (30 atoms, 45 k-points, 6 steps): 10 min on 32 vCPUs (AMD EPYC)"}, {"method": "PBE0", "program": "our DFT code", "values": {"formation energy": -0.356}, "vCPU_hours": 23, "longest_run": "Our DFT code, PBE0 single point (30 atoms, 45 k-points, spin-polarised): 15 min on 32 vCPUs (Intel Xeon)"}, {"method": "r²SCAN0", "program": "our DFT code", "values": {"formation energy": -0.39}, "vCPU_hours": 24, "longest_run": "Our DFT code, r²SCAN0 relaxation (30 atoms, 45 k-points, 6 steps): 18 min on 32 vCPUs (AMD EPYC)"}, {"method": "r²SCANh", "program": "our DFT code", "values": {"formation energy": -0.337}, "vCPU_hours": 11, "longest_run": "Our DFT code, r²SCANh single point (30 atoms, 45 k-points, spin-polarised): 6.7 min on 32 vCPUs (AMD EPYC)"}, {"method": "HSE06, corrected for spin–orbit coupling", "program": "our DFT code", "structure_from": "HSE06", "spin_orbit_shift_from": {"formation energy": "r²SCAN+SOC in our DFT code"}, "values": {"formation energy": -0.33}, "vCPU_hours": 0.41, "longest_run": "Our DFT code, r²SCAN+SOC single point with density of states (30 atoms, 32 k-points, 256-point k-mesh for the density of states): 93 s on 16 vCPUs (AMD EPYC)"}], "the RPA": [{"method": "RPA", "program": "VASP 6.6.1", "structure_from": "r²SCAN", "uncertainty_of_the_calculation": {"formation energy": 0.03, "cohesive energy": 0.18}, "notes": ["The RPA's orbitals, r²SCAN's and not PBEsol's, were chosen here partly because they matched measured energies and volumes slightly better, in tests that may have included this crystal."], "values": {"formation energy": -0.25, "cohesive energy": 6.71}}]}, "without_a_value": [{"methods": ["LAK in VASP"], "why": "It gave no result. The electrons did not reach self-consistency."}, {"methods": ["AFQMC on cohesion, on r²SCAN in our DFT code"], "why": "Our set-up doesn't run it: AFQMC isn't set up for Ta, for want of an atomic dataset with which its Hartree–Fock and RPA parts are known to be sound."}, {"methods": ["diffusion Monte Carlo on cohesion, on r²SCAN in our DFT code"], "why": "Our set-up doesn't run it: As it's set up here, diffusion Monte Carlo takes only an insulator without moments, and this crystal isn't one."}]}